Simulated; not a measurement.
{"formula": "CaY4Mg5", "space_group": "P4/mmm", "property": "relaxed structure and formation energy", "method": {"name": "r²SCAN", "program": "dft", "known_error": "On alloys and other crystals with few anions or none in our tests, it missed measured formation enthalpies by 0.05 eV per atom and volumes by 1.5% on average. Its competing phases and elements may have used any of our builds. Put on one zero, their energies agreed within 0.13 meV per atom in nine of ten, but about one magnetic run in fifty ended in another state."}, "notes": ["A learned potential took the relaxation's first steps, and DFT finished it. No distortion of lower symmetry was looked for, except any that an order of spins or orbitals brings, so the crystal may be unstable against one.", "The hull is built from a list of measured and predicted phases of these elements, in the same method. Most of those were relaxed by a learned potential and then loosely by DFT, which in a few left the potential's cell as it was.", "In our tests the cohesive energies of 22 transition metals missed by 0.4 eV per atom on average, and a compound carries its elements' errors in proportion.", "The states at the Fermi level are averaged over about 0.1 eV.", "A label such as Y1 counts that element's sites, in the structure's order.", "The formation energy is relative to fcc Ca, hcp Y (ferromagnetic in r²SCAN, unlike the real metal; the moments lower that metal by about 40 meV per Y atom) and hcp Mg.", "Our list of phases has no other structure of this formula, so none was compared."], "caution": "Some of these results are doubtful; see the notes after them.", "structure": {"cell": {"a": 3.831, "c": 19.356}, "sites": [["Ca", "1a", 0, 0, 0], ["Y", "2g", 0, 0, 0.2065], ["Y", "2g", 0, 0, 0.4018], ["Mg", "1d", 0.5, 0.5, 0.5], ["Mg", "2h", 0.5, 0.5, 0.1084], ["Mg", "2h", 0.5, 0.5, 0.3038]], "relaxed_in": "r²SCAN", "before_relaxation": {"source": "a calculated one from the Alexandria database", "space_group": "P4/mmm", "cell": {"a": 3.83, "c": 19.22}, "sites": [["Ca", "1a", 0, 0, 0], ["Y", "2g", 0, 0, 0.2079], ["Y", "2g", 0, 0, 0.4021], ["Mg", "1d", 0.5, 0.5, 0.5], ["Mg", "2h", 0.5, 0.5, 0.1089], ["Mg", "2h", 0.5, 0.5, 0.3044]]}}, "values": {"formation_energy_eV_per_atom": -0.107, "energy_above_hull_meV_per_atom": 2, "cohesive_energy_eV_per_atom": 2.82, "band_gap_eV": 0.0, "states_at_fermi_level_per_eV_per_atom": 0.85, "unenhanced_sommerfeld_coefficient_mJ_per_K2_per_mol_of_atoms": 2.0, "density_g_per_cm3": 3.02, "volume_Å3_per_atom": 28.4, "magnetic_order": "ferrimagnetic", "kind_of_order_is_decided_in_this_method": false, "net_moment_μB_per_formula_unit": 0.27, "dimensions_of_bonding": 3, "is_polar": false, "nearest_neighbours_Å": {"Y–Mg": 3.3, "Ca–Mg": 3.43}, "neighbours": {"Ca": "8 Mg at 3.43 Å and 4 Ca at 3.83 Å", "Y1": "8 Mg (4 at 3.30 and 4 at 3.31 Å) and 5 Y (1 at 3.78 and 4 at 3.83 Å)", "Y2": "8 Mg at 3.31 Å and 6 Y (1 at 3.78, 1 at 3.80 and 4 at 3.83 Å)", "Mg1": "8 Y at 3.31 Å", "Mg2": "4 Y at 3.31 Å and 4 Ca at 3.43 Å", "Mg3": "8 Y (4 at 3.30 and 4 at 3.31 Å)"}, "shortest_distances_of_other_pairs_Å": {"Mg–Mg": 3.78, "Ca–Y": 4.0}, "lowest_mixture_of_other_formulas": [{"formula": "YMg", "space_group": "Pm-3m", "share_of_atoms": 0.8, "formation_energy_eV_per_atom": -0.112, "structure_is_from": "the Materials Project"}, {"formula": "CaMg2", "space_group": "P6_3/mmc", "share_of_atoms": 0.15, "formation_energy_eV_per_atom": -0.131, "structure_is_from": "the Materials Project"}, {"formula": "Ca", "share_of_atoms": 0.05}], "energy_above_that_mixture_meV_per_atom": 2}, "notes_on_the_results": {"notes": ["The relaxed crystal is itself among the listed phases, one from Alexandria.", "The magnetic order is undecided, since a rougher run with opposed spins, which are slight within the atomic spheres, ended near or below parallel spins and wasn't followed up. DFT often gives a metal weak moments that the real one lacks, so this one's may not be real."]}, "run_times": {"relaxation_and_ground_state": ["The learned potential PET-MAD, first guess at the structure, which DFT may not use (10 atoms): 15 s on 4 vCPUs (AMD EPYC).", "r²SCAN single point, 9 runs (10 atoms): from 9 s (128 k-points, light settings) to 29 s (128 k-points, spin-polarised, light settings) on 4 vCPUs (AMD EPYC), summing to 2.8 min.", "r²SCAN single point, 6 runs (spin-polarised): from 14 s (20 atoms, 81 k-points, light settings) to 27 s (20 atoms, 98 k-points, light settings) on 16 vCPUs (AMD EPYC), summing to 1.8 min.", "r²SCAN relaxation (10 atoms, 128 k-points, spin-polarised, 4 steps): 17 s on 16 vCPUs (AMD EPYC).", "r²SCAN single point with band energies (10 atoms, 324 k-points, bands at 111 k-points, spin-polarised): 26 s on 16 vCPUs (AMD EPYC).", "Together these used 52 vCPU-minutes."]}}